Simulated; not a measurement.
{"formula": "Nb3Co5B2", "space_group": "P4/mbm", "property": "relaxed structure and formation energy", "method": {"name": "r²SCAN", "program": "dft", "known_error": "On magnetic metals in our tests, it missed measured formation enthalpies by 0.08 eV per atom and volumes by 2% on average. Its competing phases and elements may have used one too. Put on one zero, their energies agreed within 0.13 meV per atom in nine of ten, but about one magnetic run in fifty ended in another state."}, "notes": ["A learned potential took the relaxation's first steps, and DFT finished it. No distortion of lower symmetry was looked for, except any that an order of spins or orbitals brings, so the crystal may be unstable against one.", "The hull is built from a list of measured and predicted phases of these elements, in the same method. Most of those were relaxed by a learned potential and then loosely by DFT, which in a few left the potential's cell as it was.", "In our tests the cohesive energies of 22 transition metals missed by 0.4 eV per atom on average, and a compound carries its elements' errors in proportion.", "The states at the Fermi level are averaged over about 0.1 eV.", "A label such as Nb1 counts that element's sites, in the structure's order.", "The formation energy is relative to bcc Nb, ferromagnetic fcc Co (lower in r²SCAN than its usual form) and α-rhombohedral B.", "Our list of phases has no other structure of this formula, so none was compared.", "The relaxed crystal is itself among the listed phases, one from the Materials Project.", "r²SCAN puts the magnetic metals Cr, Fe and Co too low in energy beside many of their compounds, so one that has been made can seem unstable, most of all where that element is among its competing phases. In our tests, the formation energies of CoSb, Co₂P, Zr₂Co, HfCo₂, FeGe, FeSi and Cr₃Si lay about 0.1 to 0.2 eV per atom above measured ones, but those of Pt's alloys with Cr or Fe (CrPt₃, FePt, FePt₃ and Fe₃Pt) lay about as far below.", "r²SCAN can give a metal moments that are too large, or that the real one lacks, and can choose the wrong order."], "caution": "Some of these results are doubtful; see the notes after them.", "values": {"formation_energy_eV_per_atom": -0.31, "energy_above_hull_meV_per_atom": 56, "cohesive_energy_eV_per_atom": 5.84, "band_gap_eV": 0.0, "states_at_fermi_level_per_eV_per_atom": 0.57, "unenhanced_sommerfeld_coefficient_mJ_per_K2_per_mol_of_atoms": 1.33, "density_g_per_cm3": 8.54, "volume_Å3_per_atom": 11.58, "magnetic_order": "ferromagnetic", "kind_of_order_is_decided_in_this_method": false, "net_moment_μB_per_formula_unit": 5.99, "dimensions_of_bonding": 3, "is_polar": false, "nearest_neighbours_Å": {"Co–B": 2.08, "Nb–Co": 2.55, "Nb–B": 2.57}, "neighbours": {"Nb1": "8 Co at 2.55 Å and 6 Nb (2 at 2.95 and 4 at 3.26 Å)", "Nb2": "3 B (1 at 2.57 and 2 at 2.67 Å), 10 Co (2 at 2.66, 4 at 2.74 and 4 at 2.76 Å) and 4 Nb (2 at 2.95 and 2 at 3.26 Å)", "Co1": "4 B at 2.09 Å, 4 Co at 2.51 Å and 4 Nb at 2.66 Å", "Co2": "2 B at 2.08 Å (90° apart), 2 Co at 2.51 and 2.61 Å and 6 Nb (2 at 2.55, 2 at 2.74 and 2 at 2.76 Å)", "B": "6 Co (4 at 2.08 and 2 at 2.09 Å) and 3 Nb (1 at 2.57 and 2 at 2.67 Å)"}, "lowest_mixture_of_other_formulas": [{"formula": "NbB", "space_group": "Cmcm", "share_of_atoms": 0.4, "formation_energy_eV_per_atom": -0.851, "structure_is_from": "the Materials Project"}, {"formula": "Co", "share_of_atoms": 0.4}, {"formula": "NbCo", "space_group": "Pm-3m", "share_of_atoms": 0.2, "formation_energy_eV_per_atom": -0.127, "structure_is_from": "the Materials Project"}], "energy_above_that_mixture_meV_per_atom": 56}, "structure": {"cell": {"a": 8.859, "c": 2.95}, "sites": [["Nb", "2a", 0, 0, 0], ["Nb", "4g", 0.1767, 0.6767, 0], ["Co", "2c", 0, 0.5, 0.5], ["Co", "8j", 0.0673, 0.2244, 0.5], ["B", "4g", 0.3815, 0.8815, 0]], "relaxed_in": "r²SCAN", "before_relaxation": {"source": "a calculated one from the Materials Cloud three-dimensional crystals database, as copied in the data set Massive Atomic Diversity", "space_group": "P4/mbm", "cell": {"a": 8.32, "c": 3.213}, "sites": [["Nb", "2a", 0, 0, 0], ["Nb", "4g", 0.1742, 0.6742, 0], ["Co", "2c", 0, 0.5, 0.5], ["Co", "8j", 0.0702, 0.2202, 0.5], ["B", "4g", 0.3805, 0.8805, 0]]}}, "notes_on_the_results": {"notes": ["The magnetic order is undecided, since the lowest states are too close to rank with confidence."]}, "run_times": {"relaxation_and_ground_state": ["r²SCAN single point, 2 runs (20 atoms): 16 s (224 k-points, light settings) and 18 s (63 k-points, spin-polarised) on 4 vCPUs (AMD EPYC).", "r²SCAN single point, 18 runs (spin-polarised): from 13 s (20 atoms, 224 k-points, light settings) to 2.2 min (80 atoms, 96 k-points) on 16 vCPUs (AMD EPYC), summing to 9.5 min.", "r²SCAN relaxation, 5 runs (spin-polarised): from 15 s (20 atoms, 162 k-points, 2 steps) to 2.7 min (80 atoms, 54 k-points, 6 steps) on 16 vCPUs (AMD EPYC), summing to 5.9 min.", "r²SCAN single point, 4 runs (spin-polarised, light settings): from 2.9 min (20 atoms, 224 k-points) to 17 min (20 atoms, 192 k-points) on 16 vCPUs (AMD EPYC), summing to 32 min.", "r²SCAN single point with band energies (20 atoms, 384 k-points, bands at 125 k-points, spin-polarised): 40 s on 16 vCPUs (AMD EPYC).", "Together these used 13 vCPU-hours."]}}